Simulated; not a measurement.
{"material": "amorphous Ti₅₁Al₃₁Nb₁₈ oxide", "nominal_atomic_percent": {"Al": 10.56, "Nb": 6.13, "O": 65.93, "Ti": 17.38}, "how_its_cells_were_made": "The learned potential PET-MAD-S 1.6 cooled 6 melts of about 98 atoms (starting temperature 3000 to 3500 K) at 67 to 78 K/ps, with its pressure corrected to DFT's, to 45% of their starting temperature, and then to 300 K in a few ps. VASP, in r²SCAN+rVV10 without spin, then relaxed each glass's atoms and volume at 0 K. Springs kept the hot anions from pairing. So fast a quench leaves more disorder than a real glass has, and the composition may really crystallise or unmix.", "cell": "Number 5 of 6. One cell's values scatter about the glass's.", "atoms_in_the_cell": {"Al": 10, "Nb": 6, "O": 66, "Ti": 18}, "structure": {"method": "A learned potential's quench, last relaxed in r²SCAN+rVV10 by our DFT code.", "cubic_cell_side_angstrom": 10.778, "positions_angstrom": {"Al": [[2.28, 1.76, 3.79], [10.37, 10.36, 8.94], [6.83, 2.61, 1.89], [6.6, 2.82, 7.58], [1.98, 3.44, 9.59], [10.71, 7.51, 0.75], [2.39, 10.08, 5.53], [0.46, 4.52, 1.16], [5.82, 10.57, 0.95], [8.61, 7.89, 2.33]], "Nb": [[10.33, 3.42, 4.2], [5.34, 7.35, 0.17], [9.56, 8.09, 6.93], [5.06, 3.07, 4.83], [0.48, 1.77, 6.93], [4.7, 2.35, 10.28]], "O": [[1.51, 2.01, 2.27], [4.91, 0.5, 10.44], [2.73, 1.98, 10.47], [1.02, 10.78, 9.86], [7.59, 6.72, 3.04], [8.17, 6.54, 6.54], [10.13, 0.62, 1.07], [2.16, 7.98, 2.56], [1.96, 5.23, 1.79], [3.37, 9.38, 8.78], [1.94, 8.42, 5.19], [4.38, 8.53, 3.79], [10.51, 5.85, 0.24], [4.97, 1.16, 4.94], [0.65, 3.2, 0.02], [9.27, 1.61, 4.04], [5.24, 2.88, 1.16], [6.52, 2.87, 3.62], [3.42, 3.09, 4.0], [9.28, 7.24, 8.97], [3.02, 6.94, 7.02], [7.43, 4.29, 7.08], [7.65, 4.15, 1.84], [4.03, 8.91, 0.71], [1.6, 5.21, 9.15], [3.11, 6.16, 4.48], [7.03, 6.71, 10.63], [7.58, 1.57, 6.84], [1.44, 2.62, 8.14], [6.21, 2.65, 9.24], [8.75, 4.55, 4.63], [10.1, 7.75, 5.1], [5.97, 8.3, 9.11], [3.72, 3.88, 9.32], [8.47, 9.63, 2.71], [1.23, 8.16, 10.58], [7.25, 0.96, 1.27], [0.05, 9.0, 7.89], [5.26, 5.5, 7.77], [5.5, 7.62, 6.31], [0.7, 4.88, 4.69], [4.04, 6.63, 9.82], [10.37, 7.45, 2.5], [10.28, 3.89, 2.45], [2.59, 4.5, 6.78], [2.22, 10.51, 1.25], [6.72, 9.12, 0.58], [5.12, 3.04, 6.66], [8.84, 10.09, 9.84], [2.79, 0.05, 3.95], [9.58, 4.48, 8.6], [10.03, 3.25, 6.31], [0.97, 2.16, 4.91], [0.11, 10.03, 3.81], [4.03, 9.6, 6.01], [9.23, 10.02, 5.94], [1.56, 0.28, 6.62], [4.68, 6.42, 1.74], [5.86, 10.51, 7.59], [9.1, 8.3, 0.63], [5.93, 5.08, 4.84], [8.0, 8.96, 7.76], [6.99, 10.24, 4.9], [9.96, 0.93, 7.94], [10.76, 6.2, 7.09], [5.03, 10.58, 2.53]], "Ti": [[10.62, 5.79, 9.07], [5.23, 10.28, 4.43], [8.7, 10.46, 0.91], [3.85, 7.67, 5.41], [3.05, 6.33, 2.59], [4.88, 9.06, 7.83], [3.55, 5.54, 8.37], [2.35, 9.52, 10.3], [7.4, 4.97, 3.41], [1.74, 5.72, 5.99], [6.41, 5.91, 6.46], [0.54, 8.31, 3.91], [7.86, 8.28, 9.69], [3.34, 9.54, 2.34], [1.17, 1.39, 0.68], [9.16, 4.8, 6.8], [9.14, 10.63, 4.19], [7.51, 10.62, 6.73]]}}, "density": {"method": "The volume that VASP's r²SCAN+rVV10 gave after the learned potential's quench.", "known_error": "It was 4% from the measured density (root mean square) in 45 oxide glasses and dense films.", "g_per_cm3": 3.64}, "thermal_conductivity": {"method": "Calculated by the harmonic theory of Allen and Feldman, in r²SCAN+rVV10 without spin, by our plane-wave PAW DFT code. That relaxed the cell's atoms again at its volume, to 0.003 eV/Å, and found its force constants by perturbation theory, at 500 eV and Γ. They were interpolated to 4×4×4 wavevectors, with the long-ranged forces of the Born charges. A mode's diffusivity sums its couplings to the others by the heat flux, and we gave that sum's delta function a Gaussian's standard deviation of 1.3 meV, which is four spacings of the lower half of the modes. The modes have Bose–Einstein statistics, and the structure is frozen at every temperature. Anharmonicity, the long free paths of sound waves, any electrons' heat and a film's interfaces are left out.", "known_error": "It usually reads low, and it failed its check on films. For about 55 bulk oxide glasses at room temperature, it gave a median 0.8 of the measured value, and 0.65 to 1.1 for eight in ten. About a quarter of those were measured as diffusivities, which we multiplied by our own heat capacities. For 19 oxide and nitride films the median was 0.8 too, but that range was 0.5 to 1.6, and it predicted the changes between one laboratory's films no better than assuming none. In–Zn and In–Ga–Zn oxides read 0.45 to 0.75, and no oxide of Hf or Zr could be checked. Other temperatures are nearly unchecked, and the cold values can be much lower still, as Si₃N₄'s was at 100 K.", "at_300_k_w_per_m_k": 0.997, "along_x_y_and_z_at_300_k_w_per_m_k": [1.03, 0.929, 1.03], "by_temperature_w_per_m_k": {"100 K": 0.469, "150 K": 0.671, "200 K": 0.815, "250 K": 0.92, "300 K": 0.997, "400 K": 1.1, "500 K": 1.16, "600 K": 1.19}}, "dielectric_response": {"method": "Perturbation theory in r²SCAN+rVV10 by our DFT code, on a shifted 2×2×2 mesh, with the ions' part from the harmonic modes at Γ. One soft mode can dominate that part in a cell.", "known_error": "These weren't themselves checked against measurements. In 356 oxide cells both constants were a median 2% above those of a method in VASP, whose static constant erred by about 25% against measured oxides. That one was 1.6 to 1.8 times too high for five of nine films with much La or Zr, and only 0.4 to 0.6 of the four highest measured constants, those of Nb₂O₅, SrTa₂O₆, LaLuO₃ and a bismuth borate.", "electronic_dielectric_constant": 4.26, "static_dielectric_constant": 19.5, "mean_born_charges_e": {"Al": 3.16, "Nb": 5.67, "O": -2.31, "Ti": 4.84}}, "run_times": ["r²SCAN+rVV10 relaxation, perturbation theory with a field and Allen–Feldman sums in our DFT code (100 atoms): 521 s on 16 vCPUs (AMD EPYC)."]}